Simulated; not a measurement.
{"film": "amorphous In–Ga–Zn oxide (In:Ga:Zn = 1:3:2)", "defect": "an oxygen vacancy", "method": "Plane-wave PAW DFT in VASP 6.6.1, with the potentials In_d, Ga_d_GW, Zn, O and H, at 450 eV, in a periodic amorphous cell of about 72 metal atoms, made self-consistent at the one k-point (¼, ¼, ¼). Each run begins with a rough one in PBEsol, which in a charged cell gives a BRMIX warning, as it starts from neutral atoms. Every run is a single point at a structure that r²SCAN relaxed in our DFT code, in a cell that a learned potential had quenched. A defect's structure is a minimum from a search about one site. It needn't be the lowest there, nor its charge the stable one. The cell has one defect for about 100 O, and a uniform background cancels any charge. Its O are matched to the perfect film's by the least movement, which also names any vacant site, and a distance from the defect is from the nearest of that site and its H. r²SCAN and LAK are meta-GGAs, and HSE06 is a screened hybrid. A shift is a core electron's binding energy, as XPS sees it, less its element's mean in the perfect cell. An initial-state shift has no hole, and is that of the depth of r²SCAN's 1s level, for the metals too. A shift with the hole comes from the cost in total energy of taking an electron from one atom's O 1s, In 3d, Ga 2p or Zn 2p shell and out of the cell, while the valence electrons relax, without spin, and the atoms and the other core electrons are held. That cost less the 1s level's depth is set against its mean over eight O, or two atoms of that metal, drawn at random from the perfect cell, and the difference is added to the initial-state shift. A defect's cell is aligned with the perfect one on the levels of the half of the atoms that lie furthest from the defect. The atoms described are any hydroxyl's O, the nearest metal to any H on metal and, where electrons are trapped, the nearby metal or pair of metals whose spheres gain most s electrons in r²SCAN. Beside an H, those must also match the metals that hold the electrons in our DFT code. If that leaves no O or no metal, the most changed one is added, which is that within 4 Å whose 1s level the defect moves most, up or down. In, Ga and Zn count as bonded to O within 2.65, 2.35 and 2.5 Å, and to H within 2.45, 2.2 and 2.25, and H to O within 1.3.", "film's_making": "The film is modelled by 8 cubic, periodic and stoichiometric cells of 168 atoms, with no surface and no hydrogen of their own. A learned potential cooled each from a melt, at 10 K/ps from 1,900 to 700 K, at no pressure. r²SCAN relaxed the cells to zero pressure, though a cube keeps a shear stress of about 1 GPa, and aged them: it put a vacancy (neutral, and +2) or a proton at each O, or a hydride beside each metal atom, relaxed, undid that and relaxed again, and kept any form that was over 0.04 eV lower with no O–O or metal–metal bond. A wider search can still find lower ones. A sputtered or ALD film isn't made so, and its structure may differ.", "known_errors": "An initial-state shift can have the wrong sign beside a defect: in our first 450 or so defects, r²SCAN's hole added 0.4 to 1.0 eV at a hydroxyl, and took 0.3 to 1.0 eV from a metal with trapped electrons, 0.2 ± 0.1 from a hydride's metal and 0.1 ± 0.2 from an O beside a vacancy. Beside a charged defect that was alone, with no free carriers, the shifts would be roughly 0.2 eV higher for each positive charge and lower for each negative one, which can be 100% of them, and that isn't added. The few drawn atoms leave the zero of the shifts with a hole unsure by about 0.04 eV, or 8% of a shift of 0.5 eV. In five defects' cells, a cutoff of 600 eV or four k-points moved r²SCAN's shifts by at most 0.01 eV, or 2% of their mean size. Between gases, such shifts were within about 5% of those of PySCF with all electrons, though each metal had only two or three gases. No larger cell was tried, and no second code has repeated a film.", "lab_check": "Against hydroxyls' measured O 1s shifts in eight crystalline hydroxides and oxyhydroxides, r²SCAN's were 14% (0.16 eV) off on average, mostly too small, which passes our bar of 25%. LAK's and HSE06's were 12% off. In amorphous InGaZnO₄, ZnGa₂O₄ and ZnAl₂O₄, seven separations of O 1s from a metal's line, less the same in that metal's own oxide, were 92% (0.23 eV) off in r²SCAN, which misses that bar, though the sources themselves scatter by 0.1 to 0.3 eV. The shifts of metal–metal bonds in GaSe and InSe had the right sign and were 33% too small, but are too few for a test. No shift at a vacancy or a hydride was checked.", "series": "XPS shifts: oxygen vacancies in amorphous In–Ga–Zn oxide (In:Ga:Zn = 1:3:2)", "cell": {"name": "cell 7, site 104", "atoms_with_no_defect": "In12 Ga36 Zn24 O96", "side_Å": 12.93, "film's_density_g/cm³": 5.48}, "charge": "+2", "metals_about_the_vacant_site_in_the_perfect_film": "Ga2", "atoms_within_4_Å_of_the_defect_or_described_below,_by_their_numbers_in_this_cell,_xyz_in_Å": "the vacant site: 0.00 0.00 0.00; O 114: 1.35 -0.74 -0.09; Ga 16: -0.27 -1.17 -1.01; O 136: -1.60 -1.54 0.13; O 80: -0.68 -0.16 -2.53; O 124: -2.09 1.32 0.89; Ga 13: 1.71 -1.36 1.65; Zn 54: -1.19 2.53 -0.31; Ga 33: 2.89 -0.31 -1.09; O 161: 0.31 -2.36 2.21; O 128: 1.72 0.07 2.88; O 105: 0.22 2.85 -1.78; O 104: 0.01 -2.65 -2.10; In 1: -1.77 -2.01 2.29; Ga 45: -1.92 1.29 2.73; O 148: 1.77 2.83 1.36; Ga 47: 1.40 1.91 2.96; O 132: 2.82 1.06 -2.30; In 6: -1.06 1.79 -3.22; O 86: -2.50 2.41 -1.84", "about_this_form": ["The film doesn't go back once this defect is undone, so its changes include a lasting rearrangement."], "atoms": [{"line": "O 1s of atom 124", "is": "the most changed O within 4 Å", "neighbours_(and_how_many_O_each_metal_has)": "Ga at 1.85 Å (4 O), Zn at 1.93 Å (4 O), In at 2.12 Å (4 O)", "from_the_defect_Å": 2.63, "in_the_perfect_film": "Ga at 1.81 Å (4 O), Zn at 1.95 Å (4 O), In at 2.11 Å (5 O)", "moved_from_there_Å": 0.23, "initial-state_shift_in_r²SCAN_eV": 0.18, "of_which_the_change_from_the_perfect_film_eV": 0.51, "shift_with_the_hole_eV": {"r²SCAN": 0.04, "LAK": 0.06, "HSE06": 0.04}}, {"line": "In 3d of atom 1", "is": "the most changed metal within 4 Å", "neighbours": "O at 2.12, 2.13, 2.14, 2.22, 2.26 and 2.27 Å; nearest metal Zn at 2.98 Å", "from_the_defect_Å": 3.53, "in_the_perfect_film": "O at 2.01, 2.07, 2.07 and 2.08 Å; nearest metal Zn at 3.29 Å", "moved_from_there_Å": 0.44, "initial-state_shift_in_r²SCAN_eV": -0.44, "of_which_the_change_from_the_perfect_film_eV": -0.58, "shift_with_the_hole_eV": {"r²SCAN": -0.46, "LAK": -0.45, "HSE06": -0.5}}], "other_atoms_within_4_Å": {"columns": "the atom (and its neighbours), its distance from the defect in Å, its initial-state shift in r²SCAN, and the change in that from the perfect film, in eV", "rows": ["O 114 (Ga3) 1.54 0.82 0.28", "Ga 16 (4 O) 1.57 -0.04 0.32", "O 136 (In2Ga) 2.23 -0.57 0.00", "O 80 (In2Ga) 2.63 -0.06 0.30", "Ga 13 (4 O) 2.74 0.18 0.24", "Zn 54 (4 O) 2.81 0.28 0.26", "Ga 33 (4 O) 3.10 -0.04 0.01", "O 161 (InGaZn) 3.25 -0.39 -0.33", "O 128 (Ga3) 3.36 0.49 0.03", "O 105 (In2GaZn) 3.37 0.08 -0.01", "O 104 (InGa2) 3.38 -0.13 -0.13", "Ga 45 (4 O) 3.58 0.18 0.13", "O 148 (Ga2Zn) 3.60 0.28 0.29", "Ga 47 (4 O) 3.79 0.42 0.15", "O 132 (Ga2Zn2, was Ga2Zn) 3.79 0.03 0.26", "In 6 (5 O) 3.84 -0.07 0.12", "O 86 (InGaZn) 3.94 -0.10 0.35"]}, "initial-state_shifts_in_r²SCAN_of_the_cell's_95_O": {"mean_change_from_the_perfect_film_of_the_11_within_4_Å_eV": 0.14, "greatest_eV": {"here": 1.01, "at_the_same_sites_in_the_perfect_film": 0.91}, "number_over_+0.8_eV": {"here": 2, "at_the_same_sites_in_the_perfect_film": 1}}, "rough_addition_to_the_shifts_beside_the_defect_if_it_were_alone,_with_no_background_or_free_carriers,_as_a_point_charge_in_the_film's_calculated_static_permittivity_eV": 0.46, "mean_seconds_for_one_hole_on_16_vCPUs,_with_the_last_two_starting_from_r²SCAN's_orbitals": {"the start in PBEsol": 325, "r²SCAN": 484, "LAK": 442, "HSE06": 2836}, "run_times": ["r²SCAN ground state, with core levels and field gradients, in VASP, 2 runs (167 to 168 atoms): 775 to 778 s each on 16 vCPUs (AMD EPYC, Intel Xeon).", "single points with a core hole in r²SCAN, then LAK, then HSE06, in VASP, 2 runs (167 atoms): 3,889 to 4,287 s each on 16 vCPUs (Intel Xeon).", "LAK ground state, with core levels and field gradients, in VASP (167 atoms): 1,024 s on 16 vCPUs (Intel Xeon).", "HSE06 ground state, with core levels and field gradients, in VASP (167 atoms): 4,229 s on 16 vCPUs (AMD EPYC)."]}